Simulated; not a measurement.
{"subject": "a clean grain boundary", "material": "Nb (bcc)", "boundary": "Σ43 (556)[1-10] symmetric tilt boundary", "method": "Plane-wave PAW DFT in our DFT code, at 0 K, without vibrations or spin–orbit coupling. The cell is a periodic bicrystal of 68 atoms, with two equivalent boundaries about 12 Å apart. r²SCAN relaxed its atoms (to 0.01 eV/Å, from a shaken start in place of the program's test for saddles) and its third vector, with the other two held at r²SCAN's bulk lattice. The boundary's energy is the bicrystal's excess over the perfect crystal, on the same k-points in the plane. The work of separation is the energy to part one boundary into two faces in the same repeat, so it has no plastic work and no larger reconstruction. The faces are as the cut leaves them, and may keep part of the boundary. r²SCAN relaxed the faces on a coarser mesh, and their energy is on the bicrystal's. The values in PBEsol and RPBE are single points on r²SCAN's structures, scaled evenly to each method's own bulk volume. The bicrystal's mesh has 64 k-points, a Gaussian smearing of 0.15 eV is extrapolated to none, and the smooth cutoff's middle is 450 eV in r²SCAN, 450 eV in PBEsol and 450 eV in RPBE. The search for lower electronic states was on for these energies.", "search": "Potentials only proposed the structures. 4,373 trials, many with annealing, varied the grains' slide and the boundary's number of atoms, in repeats of up to 2 coincidence cells. Most ran on the learned potential NEP89, and the learned potential PET-MAD ranked the best. The first two searches, which were independent, did not end on the same energy. r²SCAN relaxed 6 candidates, and this is the lowest that ended soundly, or the simplest within 0.003 J/m² plus 0.7% of it. The cut is the weakest that the potential found among 48 flat and wavy ones, with the two weakest compared in r²SCAN.", "lab_check": "This sort missed its lab check, of clean boundaries in metals. The median of three of our higher-energy boundaries stood for a polycrystal. The energies were measured hot, and ours are at 0 K. Works of separation are unchecked.", "our_tests": "These are of samples from all our crystals. Of 62 boundaries searched again, about three times as long and from other seeds, 4 fell by 3 to 5% in energy and no other by over 1%. In 30, grains 1.7 times as thick changed the energy by 1.3% on average (at most 6.5%), and the excess volume by 0.03 Å (10% of its mean). Relaxing 13 again, with no symmetry and the program's own tolerances and test for saddles, left 12 within 0.5%, while one grain of the other transformed. On six, VASP's r²SCAN was within 3% of our DFT code's in the work of separation, and in the energy within 4%, or 0.003 J/m² for a twin of 0.02.", "doubts": ["Some of these results are doubtful; see the notes after them."], "geometry": {"relation": "The upper grain is the lower one turned by 180° about the boundary's normal.", "disorientation_deg": 60.8, "lower_grain's_directions": {"x": "[1-10]", "y": "[33-5]"}, "r²SCAN_lattice_constants_A": [3.303, 3.303, 3.303], "in_series": ["symmetric tilt about [1-10], at 99.4° (the tilt angle, which is 0° on (001))"]}, "boundary_energy_J_m2": {"r²SCAN": 1.303, "PBEsol": 1.379, "RPBE": 1.231}, "work_of_separation_J_m2": {"r²SCAN": 3.74, "PBEsol": 3.93, "RPBE": 3.2}, "agreement": "The methods agree on the sign of the boundary's energy, and span 11% of r²SCAN's value. The methods agree on the sign of the work of separation, and span 20% of r²SCAN's value.", "r²SCAN_plain_faces": {"about": "r²SCAN relaxed the perfect crystal's slab, 14 Å thick or more and in its smallest repeat, at the flat cut on this plane that the potential found weakest. Where the grains' planes differ, it's the mean of their two slabs. The work to those faces is the work of that cleaving less the boundary's energy.", "work_of_cleaving_the_perfect_crystal_J_m2": 5.07, "work_of_separation_to_those_faces_J_m2": 3.76}, "r²SCAN_form": {"about": "A bond joins atoms within 3.99 Å. An atom is disturbed if its nearest shells, of twelve or more atoms, lie, as a root mean square, over a tenth of the shortest bond from their places in either grain. A hole's radius is the distance from its middle to the nearest nucleus. Counts are for one boundary.", "excess_volume_A3_per_A2": 0.11, "repeat_in_coincidence_cells": 1, "repeat's_area_A2": 50.6, "the_boundary's_plane_is": "no mirror or glide plane", "disturbed_atoms_per_nm2": 31.6, "net_bonds_missing_per_nm2": 7.9, "bonds_cut_in_separation_per_nm2": 55.3, "shortest_distances_A": {"bicrystal": {"Nb–Nb": 2.49}, "bulk": {"Nb–Nb": 2.86}}, "roomiest_hole's_radius_A": {"bicrystal": 2.14, "bulk": 1.85}}, "r²SCAN_sites": {"about": "The 12 most disturbed of the boundary's unlike sites, and then the bulk's.", "columns": ["element", "height_over_the_boundary_A", "in_each_repeat", "bonds", "shortest_bond_A", "mean_bond_A", "voronoi_volume_A3", "bader_charge_e"], "rows": [["Nb", -0.05, 1, 11, 2.49, 2.88, 17.1, -0.2], ["Nb", 1.32, 1, 11, 2.49, 2.88, 16.8, -0.27], ["Nb", 0.09, 1, 13, 2.69, 3.0, 18.1, 0.02], ["Nb", -1.15, 1, 12, 2.49, 2.94, 16.8, -0.23], ["Nb", -2.5, 1, 12, 2.49, 2.95, 17.2, -0.21], ["Nb", 0.48, 1, 15, 2.69, 3.18, 19.5, 0.05], ["Nb", 1.48, 1, 13, 2.72, 3.0, 17.8, -0.04], ["Nb", 0.0, 1, 15, 2.79, 3.17, 19.8, 0.19], ["Nb", 1.89, 1, 15, 2.72, 3.19, 19.5, 0.04], ["Nb", -1.21, 1, 14, 2.73, 3.1, 18.8, -0.01], ["Nb", -1.45, 1, 14, 2.77, 3.1, 19.5, 0.14], ["Nb", 1.59, 1, 15, 2.79, 3.11, 18.6, 0.13], ["Nb", "bulk", null, 14, 2.86, 3.05, 18.0, 0.0]]}, "r²SCAN_other_forms": [{"repeat_in_coincidence_cells": 1, "boundary_energy_J_m2": 1.308, "excess_volume_A3_per_A2": 0.1}, {"repeat_in_coincidence_cells": 2, "boundary_energy_J_m2": 1.309, "excess_volume_A3_per_A2": 0.12}], "r²SCAN_structure": {"about": "The relaxed bicrystal, in Cartesian Å. One boundary lies at z = 12.22, and the other at about 0.", "cell": [[4.672, 0.0, 0.0], [0.0, 10.831, 0.0], [0.0, 0.0, 24.435]], "atoms": ["Nb 1.17 5.56 0.09", "Nb 1.17 8.23 0.48", "Nb 3.50 4.16 1.32", "Nb 1.17 0.04 1.48", "Nb 3.50 6.94 1.59", "Nb 1.17 2.73 1.89", "Nb 3.50 9.55 2.57", "Nb 1.17 5.58 2.82", "Nb 3.50 1.52 3.04", "Nb 1.17 8.31 3.53", "Nb 3.50 4.24 3.93", "Nb 1.17 0.27 4.24", "Nb 3.50 7.04 4.57", "Nb 1.17 2.98 4.92", "Nb 3.50 9.82 5.32", "Nb 1.17 5.75 5.63", "Nb 3.50 1.75 6.00", "Nb 1.17 8.54 6.36", "Nb 3.50 4.48 6.73", "Nb 1.17 0.49 7.04", "Nb 3.50 7.27 7.39", "Nb 1.17 3.23 7.84", "Nb 3.50 10.04 8.15", "Nb 1.17 5.99 8.43", "Nb 3.50 2.04 8.96", "Nb 1.17 8.77 9.21", "Nb 3.50 4.77 9.58", "Nb 1.17 0.66 9.72", "Nb 3.50 7.61 10.29", "Nb 1.17 3.54 10.77", "Nb 3.50 10.37 11.00", "Nb 1.17 6.29 11.07", "Nb 1.17 1.09 12.17", "Nb 1.17 9.13 12.21", "Nb 3.50 5.27 12.30", "Nb 3.50 2.61 12.70", "Nb 1.17 6.67 13.54", "Nb 3.50 10.79 13.70", "Nb 1.17 3.89 13.80", "Nb 3.50 8.10 14.11", "Nb 1.17 1.28 14.78", "Nb 3.50 5.25 15.03", "Nb 1.17 9.32 15.26", "Nb 3.50 2.52 15.75", "Nb 1.17 6.59 16.14", "Nb 3.50 10.56 16.46", "Nb 1.17 3.79 16.78", "Nb 3.50 7.85 17.13", "Nb 1.17 1.01 17.54", "Nb 3.50 5.08 17.85", "Nb 1.17 9.08 18.21", "Nb 3.50 2.29 18.57", "Nb 1.17 6.36 18.94", "Nb 3.50 10.34 19.25", "Nb 1.17 3.56 19.61", "Nb 3.50 7.60 20.05", "Nb 1.17 0.80 20.36", "Nb 3.50 4.84 20.65", "Nb 1.17 8.79 21.17", "Nb 3.50 2.06 21.43", "Nb 1.17 6.06 21.80", "Nb 3.50 10.17 21.93", "Nb 1.17 3.22 22.51", "Nb 3.50 7.29 22.98", "Nb 1.17 0.47 23.22", "Nb 3.50 4.54 23.29", "Nb 3.50 9.74 24.39", "Nb 3.50 1.70 24.43"]}, "notes_on_the_results": {"doubts": ["A lower candidate was set aside, since its grains had distorted to their middles or its relaxation hadn't ended."]}, "run_times": ["search for the boundary's low forms, on the learned potential NEP89 (in LAMMPS) and the learned potential PET-MAD, 4 runs: 288 to 944 s each on 16 vCPUs (AMD EPYC, Intel Xeon).", "r²SCAN relaxation of the bulk, in our DFT code (1 atoms): 16 s on 16 vCPUs (AMD EPYC).", "r²SCAN relaxation of one form of the boundary, with single points of it and of the perfect crystal, in our DFT code, 4 runs (68 to 76 atoms): 269 to 622 s each on 16 vCPUs (AMD EPYC 9R45, Intel Xeon).", "r²SCAN relaxation of one form of the boundary, with single points of it and of the perfect crystal, in our DFT code (144 atoms): 371 s on 32 vCPUs (Intel Xeon).", "r²SCAN relaxation of one form of the boundary, with single points of it and of the perfect crystal, in our DFT code (72 atoms): 19 s on one H100.", "r²SCAN single points of the bicrystal and the perfect crystal, in our DFT code, 3 runs (68 to 144 atoms): 50 to 84 s each on one H100.", "search for the weakest cut, on the learned potential PET-MAD (68 atoms): 55 s on 16 vCPUs (Intel Xeon).", "r²SCAN relaxation and single point of the cleaved cell, in our DFT code, 3 runs (40 to 68 atoms): 45 to 58 s each on one H100.", "PBEsol relaxation of the bulk, in our DFT code (1 atoms): 12 s on 16 vCPUs (AMD EPYC).", "PBEsol single points of the bicrystal and the perfect crystal, in our DFT code (68 atoms): 28 s on one H100.", "PBEsol single point of the cleaved cell, in our DFT code (68 atoms): 20 s on one H100.", "RPBE relaxation of the bulk, in our DFT code (1 atoms): 12 s on 16 vCPUs (AMD EPYC).", "RPBE single points of the bicrystal and the perfect crystal, in our DFT code (68 atoms): 30 s on one H100.", "RPBE single point of the cleaved cell, in our DFT code (68 atoms): 30 s on one H100.", "search for the perfect crystal's weakest flat cut, on the learned potential PET-MAD (40 atoms): 31 s on 8 vCPUs (AMD EPYC)."]}